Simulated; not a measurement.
{"formula": "La2GaN3", "space_group": "C2/c", "property": "refractive index and optical absorption", "method": {"name": "r²SCAN by independent particles, moved to HSE06's gap, without excitons, local fields, phonons or spin–orbit coupling", "program": "dft", "known_error": "In our tests on 54 crystals with direct gaps over 1.2 eV, it missed the refractive index measured below the gap by 3% on average, while Abbe numbers were about a quarter too high, and absorption near the edge was often only half the measured."}, "notes": ["r²SCAN misplaces the f levels of La, so the transitions from or to them are unreliable.", "The onsets share the error of HSE06's gap. In our tests on 150 semiconductors to which it gave 1 to 4 eV, HSE06 missed the measured gap by 0.3 eV on average, and was up to about 1 eV too narrow in ionic ones.", "Coordinates of k are in the reciprocal axes of the conventional cell.", "The remaining notes are on the crystal's structure and ground state.", "The gap in r²SCAN is typically 20 to 30% too narrow, by our tests."], "values": {"refractive_index_at_long_wavelengths": 2.65, "electronic_permittivity": 7.04, "refractive_index_at_589_nm": 2.83, "refractive_index_at_589_nm_by_polarisation": {"at 7° from a": 2.74, "nearly perpendicular to the ab plane": 2.83, "along b": 2.92}, "birefringence_at_long_wavelengths": 0.146, "birefringence_at_589_nm": 0.185, "abbe_number": 11, "onset_of_direct_absorption_at_1_per_μm_eV": 2.98, "onset_above_band_gap_eV": 0.35, "onset_of_direct_absorption_at_10_per_μm_eV": 3.33, "direct_absorption_at_589_nm_per_μm": 0, "efficiency_of_an_ideal_solar_cell_0.5_μm_thick_by_direct_absorption_percent": 4.6}, "structure": {"cell": {"a": 5.714, "b": 10.932, "c": 11.993, "beta": 93.48}, "sites": [["La", "8f", 0.2391, 0.1053, 0.4252], ["La", "8f", 0.2395, 0.2068, 0.8491], ["Ga", "8f", 0.2308, 0.4985, 0.3372], ["N", "4e", 0, 0.5982, 0.25], ["N", "4e", 0, 0.9926, 0.25], ["N", "8f", 0.1741, 0.3229, 0.3703], ["N", "8f", 0.2176, 0.1005, 0.0286]], "relaxed_in": "r²SCAN", "starting_structure": "a calculated one from the Materials Project"}, "ground_state": {"method": "r²SCAN", "program": "dft", "energy_above_hull_meV_per_atom": 0, "magnetic_order": "none"}, "notes_on_the_results": {"notes": ["Every transition is moved up by 0.59 eV, which makes the least direct gap 2.78 eV, as in HSE06. The band gap in HSE06 is 2.62 eV, and without phonons nothing is absorbed between the two.", "The transition across r²SCAN's least direct gap, at the zone-boundary point k = (0, 1, 0), is forbidden or nearly so: its Kane energy 2|p|²/m is under 0.01 eV. The first transition at that point whose mean Kane energy is 1 eV or more lies 0.80 eV higher.", "The polarisations' onsets lie close together: their spread, from where one reaches 1 per μm to where all do, is 0.07 eV.", "Up to 10 eV, the mean ε₂, smoothed, has a peak of 9.7 at 5.3 eV.", "Sunlight (AM1.5G) offers 4.8 mA/cm² above the band gap of 2.62 eV, of which a film 500 nm thick on a mirror, with no reflection at its front, absorbs 2.2 by direct transitions. With only the radiative loss of a perfect absorber with that gap, a film's efficiency would be 4.6%."]}, "run_times": {"this_property": ["HSE06 single point with band energies (24 atoms, 30 k-points, bands at 3 k-points): 36 s on 16 vCPUs (AMD EPYC).", "r²SCAN single point with independent-particle optics, 2 runs (24 atoms, 50 k-points): 36 s (1 k-point for the optics, 132 empty bands) and 21 min (174 empty bands) on 4 vCPUs (AMD EPYC).", "Together these used 97 vCPU-minutes."]}}